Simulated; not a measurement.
{"formula": "Rb2CdCr2O8·2H2O", "space_group": "P-1", "property": "spin–orbit splittings at the band edges", "method": {"name": "r²SCAN with spin–orbit coupling", "program": "dft", "known_error": "In our tests on 11 semiconductors with no atom heavier than tellurium, r²SCAN's split-off energies were typically 5% under the measured ones (in Carrier and Wei, arXiv:cond-mat/0403409), while its gaps are usually too narrow, and its spin splittings have had only one test against measurement (Sakano et al., arXiv:1205.3005)."}, "notes": ["The bands, and so the gap, were made self-consistent with spin–orbit coupling, with no atom moved.", "The crystal has an inversion, which with time reversal keeps every level twofold, so no band's spins are split.", "Coordinates of k are in the reciprocal axes of the conventional cell.", "The remaining notes are on the crystal's structure and ground state.", "In a chromate or an alkali metal's vanadate, the gap in r²SCAN can be too wide, as four were by 15 to 23% in our tests."], "structure": {"cell": {"a": 6.818, "b": 7.713, "c": 11.365, "alpha": 72.77, "beta": 75.24, "gamma": 69.06}, "sites": [["Rb", "2i", 0.2001, 0.2474, 0.0981], ["Rb", "2i", 0.2644, 0.73, 0.4215], ["Cd", "2i", 0.2489, 0.031, 0.7532], ["Cr", "2i", 0.2689, 0.2232, 0.4154], ["Cr", "2i", 0.2661, 0.7713, 0.0756], ["O", "2i", 0.0604, 0.3815, 0.3612], ["O", "2i", 0.1073, 0.8812, 0.1863], ["O", "2i", 0.1505, 0.6482, 0.0403], ["O", "2i", 0.19, 0.098, 0.5536], ["O", "2i", 0.2499, 0.7214, 0.7689], ["O", "2i", 0.2817, 0.3269, 0.7247], ["O", "2i", 0.3218, 0.9338, 0.9505], ["O", "2i", 0.393, 0.0792, 0.3183], ["O", "2i", 0.4315, 0.3286, 0.4256], ["O", "2i", 0.4901, 0.6336, 0.1248], ["H", "2i", 0.1544, 0.4347, 0.7064], ["H", "2i", 0.3154, 0.6299, 0.8386], ["H", "2i", 0.3431, 0.3481, 0.7866], ["H", "2i", 0.3588, 0.6923, 0.6955]], "relaxed_in": "r²SCAN", "starting_structure": "a calculated one from the Materials Project"}, "values": {"r²SCAN_gap_without_the_coupling_eV": 3.0, "r²SCAN_gap_with_the_coupling_eV": 3.0, "valence_top_at": "zone-boundary point k = (0.5, 0.5, 0.5)", "conduction_bottom_at": "zone-boundary point k = (0.5, 0, 0.5)", "valence_spin_splitting_meV": 0, "valence_spin_splitting_coefficient_α_eV_Å": 0, "conduction_spin_splitting_meV": 0, "conduction_spin_splitting_coefficient_α_eV_Å": 0}, "ground_state": {"method": "r²SCAN", "program": "dft", "energy_above_hull_meV_per_atom": 0, "magnetic_order": "none"}, "notes_on_the_results": {"notes": ["Without the coupling, neither edge is a threefold level that lies clear of the other bands, so no split-off energy is given."]}, "run_times": {"this_property": ["r²SCAN+SOC single point with band energies (38 atoms, 18 k-points, with a search for the band edges over many further k-points): 45 s on 16 vCPUs (AMD EPYC)."]}}